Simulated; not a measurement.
{"formula": "Au2PoS", "space_group": "Cm", "property": "optical response and colour of a metal", "method": {"name": "r²SCAN+rVV10", "program": "dft", "known_error": "In our tests on 21 metals, its reflectance near 633 nm missed the measured one by 4 percentage points in the median, but by 19 to 28 in copper, TiN and AuAl₂, and in an earlier test by 38 in VN."}, "notes": ["The spectrum is that of independent particles, without local fields or spin–orbit coupling. The free electrons' damping isn't calculated, but taken as 0.1 eV. The transitions between bands are smeared by 0.1 eV, and their lifetimes, which would smooth peaks and dips, are left out.", "A reflectance is a flat surface's at normal incidence, and the colour is that of its mirror reflection in daylight. They and ε are means over polarisations. The film is free-standing and has that mean ε, and the sunlight is AM1.5G. The sphere is far smaller than the wavelength, and a value for a range is a mean over photon energy.", "r²SCAN+rVV10 puts the filled d bands of Au too high, so any transitions from them begin too low, in a true metal by some tenths of an eV.", "The lowest plasmon is taken as the first energy at which ε₁ rises through zero with an ε₂ under 2, or under 5 if that zero is sharp. The strongest peak of energy loss can lie far higher. Over 8 eV ε₁ often grazes zero, so the plasmon can be many eV wide, and another zero could have counted. Its energy hasn't been tested against measurement.", "The remaining notes are on the crystal's structure and ground state.", "Nearly all the compounds of Po from which the hull is built are copies of like elements' compounds, so a missing competing phase is likelier than usual."], "values": {"unscreened_plasma_energy_of_free_electrons_eV": 1.9, "least_unscreened_plasma_energy_over_polarisations_eV": 1.17, "polarisation_of_plasmon_and_onset": "in the direction in which the crystal conducts best", "lowest_plasmon_eV": 11.34, "interband_onset_eV": 0.9, "reflectance_percent": {"450 nm": 48, "550 nm": 51, "633 nm": 51, "650 nm": 51}, "permittivity_at_633_nm": {"ε1": 3.6, "ε2": 20}, "interband_ε2": {"0.5 eV": 0.0, "0.75 eV": 0.01, "1 eV": 4.3, "1.25 eV": 20, "1.5 eV": 24, "2 eV": 19, "3 eV": 6.4, "5 eV": 10}, "colour_CIELAB": {"L*": 77, "a*": -1, "b*": 3, "C*": 3}, "sunlight_absorbed_by_an_opaque_piece_percent": 53, "daylight_through_a_10_nm_film_percent": 26, "width_of_hyperbolic_range_eV": 0.02, "absorption_of_a_small_sphere_in_water_um2_per_um3": {"400 to 700 nm": 15, "700 to 1350 nm": 2.0}, "mean_interband_ε2_from_800_to_2500_nm": 9.8}, "structure": {"cell": {"a": 8.212, "b": 3.832, "c": 6.528, "beta": 107.92}, "sites": [["Au", "2a", 0, 0, 0], ["Au", "2a", 0.5049, 0, 0.5474], ["Po", "2a", 0.6887, 0, 0.2702], ["S", "2a", 0.3486, 0, 0.7926]], "relaxed_in": "r²SCAN+rVV10", "starting_structure": "a guess, made by putting other elements into another crystal's structure, with its cell estimated from like compounds, by learned potentials and a fit to DFT's volumes"}, "ground_state": {"method": "r²SCAN+rVV10", "program": "dft", "energy_above_hull_meV_per_atom": 46, "magnetic_order": "none"}, "notes_on_the_results": {"notes": ["The free electrons' plasma energy is 1.90 eV (2.2 at 54° from c, 2.1 along b and 1.2 at 36° from a). The plasmon is given for light polarised in the direction in which the crystal conducts best. That polarisation's ε₁ first rises through zero at 0.45 eV, but with an ε₂ of 5.1 that is too damped to count as a plasmon. The lowest zero that is sharp, or has little loss, is the plasmon at 11.34 eV.", "Up to 8 eV, the mean ε₂ of the transitions between bands has local peaks of 27 at 1.7 eV and 14 at 4.5 eV. For light polarised in the direction in which the crystal conducts best, the ε₂ of the transitions between bands first reaches 1 at 0.90 eV. A clear window, in which it stays under 1 just above the plasmon, is looked for only where the plasmon lies under 5 eV.", "At 633 nm, by axis, ε is −12 + 34i along b, 7.7 + 18i at 35° from a and 15 + 8.6i at 17° from c. Depending on the polarisation, the reflectance runs from 36 to 68%, a contrast of 33 points by the unrounded values.", "Between 0.5 and 5 eV, a small sphere of it in water absorbs with its most prominent peak at 3.05 eV, where its cross-section for each volume is 33 μm² per μm³ and ε is −2.2 + 4.8i for the polarisation that absorbs most. By 5 eV that cross-section has risen further, to 48. The sphere's plasmon needs ε₁ near −3.5 and a small ε₂.", "From 1.78 eV to 3.30 eV, ε₁ is negative for one polarisation and positive for another, and that is the widest of several such stretches. But to count as hyperbolic it has to be larger in size than ε₂ in both, and no such range is 0.05 eV wide. Within that stretch it comes nearest at 2.64 eV, where ε is −8.3 + 9.5i along b and 9.2 + 5.3i at 33° from a."]}, "run_times": {"this_property": ["r²SCAN+rVV10 single point with independent-particle optics (4 atoms, 675 k-points, 28 empty bands, k·p interpolation between the k-points): 22 min on 4 vCPUs (Intel Xeon)."]}}